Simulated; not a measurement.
{"formula": "KCaF3", "space_group": "Pnma", "property": "point defect", "of": {"defect": "interstitial Ca"}, "method": {"name": "HSE06 supercell at one k-point, with the atoms held where r²SCAN left them after a search in PBEsol, and corrected for its size", "program": "VASP 6.6.1, with our DFT code for the band gap and the permittivities, and pydefect 0.10.1 for the correction"}, "notes": ["Charges from +2 to 0 were calculated, in a supercell of 80 atoms whose images lie 12.2 Å apart. There, at one mean-value k-point, away from Γ, VASP relaxed seven defect structures with PBEsol, and then, with r²SCAN, the best at each charge that the defect held. A relaxation stops, often at its first step in the second functional, once it is predicted to gain under 4 meV more in the first or 8 meV in the second, and that gain is counted. One that runs out of steps may have up to 50 meV left. The size correction (after Kumagai and Oba) uses a static permittivity of 7.2 to 10.0 by axis.", "The remaining notes are on the crystal's structure and ground state.", "The gap of a halide in r²SCAN is typically 25 to 35% too narrow, by our tests."], "caution": "Some of these results are doubtful; see the notes after them.", "values": {"host_band_gap_eV": 8.96, "stable_charges": [2, 0], "further_charges_may_be_stable": true, "transition_levels": [{"charges": "+2/0", "above_valence_band_eV": 8.08, "below_conduction_band_eV": 0.89}]}, "structure": {"cell": {"a": 6.227, "b": 8.697, "c": 6.113}, "sites": [["K", "4c", 0.0422, 0.25, 0.4891], ["Ca", "4a", 0, 0, 0], ["F", "4c", 0.4719, 0.25, 0.5831], ["F", "8d", 0.2096, 0.5443, 0.708]], "relaxed_in": "r²SCAN", "starting_structure": "a calculated one from the Materials Project"}, "ground_state": {"method": "r²SCAN", "program": "our DFT code", "energy_above_hull_meV_per_atom": 1, "magnetic_order": "none"}, "notes_on_the_results": {"notes": ["VASP then ran HSE06 on three of the defect's structures and on the perfect cell, with the atoms held. Those are the states that were stable in r²SCAN or might become so, and the hybrid hasn't tested any other charge. The valence-band top is the perfect cell's highest level, moved by r²SCAN's step from its k-point to the true top, and the gap of 9.0 eV is HSE06's by our DFT code.", "As the Fermi level rises through the gap, the defect's charge goes from +2 to 0. (+2/0) lies 8.08 eV above the valence-band top and 0.89 eV below the conduction-band bottom. It takes more than one electron at once, but there the charge +1 lies 0.06 eV higher, so near that a negative U isn't shown. No negative state was found to be stable in the gap.", "Counting from the valence-band top, the study from r²SCAN's energies, in the same gap, has (+2/+1) at 7.96 eV; (+1/0) at 8.02 eV.", "At a charge of +2, it has 6 F at 2.20 to 2.31 Å, and one K atom has moved 1.0 Å away from it. At a charge of 0, it has 4 F at 2.21 to 2.37 Å, and one K atom has moved 2.5 Å away from it.", "No run was made at a negative charge, since the search stops where PBEsol shows no level of the defect's own for more electrons, so such a state isn't ruled out.", "Only its likeliest places were calculated, so a lower one may have been missed. At a charge of 0 it has pushed one K so far that it may have taken that atom's site, and left that atom as the interstitial. The two may then cost less apart. Only the nearest neighbours are listed, so longer bonds may be left out.", "HSE06 often makes so wide a gap too narrow, by a few tenths of an eV or, in the widest, by over 2 eV, so levels may lie further from one edge or both than is given, and one just inside the true gap may be missed.", "The remaining notes are on the crystal's structure and ground state.", "Learned potentials relaxed some other structures of this formula and put them higher, and DFT didn't calculate them, so one may still be lower."], "on_the_method": {"known_error": "This sort of defect wasn't checked systematically, but donors' levels deeper than 0.1 eV were 0.3 eV from measured ones on average, and anion vacancies' 0.5 eV."}}, "run_times": {"this_property": ["Our DFT code, r²SCAN single point (20 atoms, 36 k-points): 8 s on 4 vCPUs (AMD EPYC).", "Our DFT code, HSE06 single point with band energies (20 atoms, 3×3×3 k-mesh, bands at 2 k-points): 80 s on 16 vCPUs (AMD EPYC).", "Our DFT code, r²SCAN single point with band energies (20 atoms, 64 k-points, bands at 4 k-points): 18 s on 4 vCPUs (AMD EPYC).", "Our DFT code, r²SCAN DFPT Γ-point phonons, permittivity and Born charges with their ground state (20 atoms, 36 k-points, further k-points of its own for the field's response): 34 s on 16 vCPUs (AMD EPYC).", "pydefect, finite-size charge corrections, 9 runs: 2 to 3 s each on 4 vCPUs, summing to 20 s.", "Its runs, timed or not, include those on the perfect crystal, and the semilocal search for the defect's structures."]}}